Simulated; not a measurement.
{"formula": "La2MgAg3In4", "space_group": "P-4m2", "property": "orbital make-up of the electronic states", "method": {"name": "r²SCAN, with Löwdin's projections of the states", "program": "our DFT code", "known_error": "In our tests on 61 crystals, our DFT code and VASP agreed within 0.05 eV on a centre and 1 point on a share nine times in ten, but another choice of orbitals often changes a share by 10 to 60% of itself, and typically moves a centre by 0.1 eV, or by 0.3 for an early metal's d and 0.7 for a metal's p."}, "notes": ["Our DFT code projects the states on free atoms' orbitals, made orthogonal by Löwdin's method, and our own script averages over energy, so counts and shares are approximate.", "A shell's centre is the mean energy of the middle 80% of its filled states, over all its element's atoms, and its marks are the means around their 10% and 90% points. Its count includes its share of the bonds, so a formally empty shell has one too.", "Energies are from the Fermi level, and states are counted down to −12 eV, or −17 for La 5d, In 5s and In 5p. A shell may have gaps between its marks, so its centre is a mean and needn't be a level. Weight in a distant band can pull a mark far out, and the centre too.", "Densities of states are of both spins, and are converged to about 5%, except beside narrow peaks and in dips. Those at the Fermi level are averaged over about 0.1 eV, so beside a steep edge they take in its tail.", "The rest of the states lies in shells that aren't named, such as most elements' outer s, or in no orbital, as between the atoms. Most metals' empty p shells aren't projected on, so their neighbours' counts and shares take in part of that weight.", "The d shell of La is wide enough to take in part of the neighbours' states, so its weight in the filled states and at the Fermi level can be too high.", "The f shell of La is empty in the free atom, so its count is mixed in from other states, and its weight in the filled states and at the Fermi level depends much on the projection.", "These states are calculated without spin–orbit coupling, which would split In 5p."], "values": {"filled_shells": {"La 5d": {"electrons_per_atom": 2.1, "centre_eV": -1.73, "lower_mark_eV": -5.7, "upper_mark_eV": -0.2}, "La 4f": {"electrons_per_atom": 0.1, "centre_eV": -1.18, "lower_mark_eV": -4.5, "upper_mark_eV": -0.1}, "Ag 4d": {"electrons_per_atom": 9.7, "centre_eV": -5.07, "lower_mark_eV": -5.8, "upper_mark_eV": -4.3}, "In 5s": {"electrons_per_atom": 1.3, "centre_eV": -5.61, "lower_mark_eV": -7.7, "upper_mark_eV": -1.9}, "In 5p": {"electrons_per_atom": 2.5, "centre_eV": -2.09, "lower_mark_eV": -5.7, "upper_mark_eV": -0.3}}, "states_at_the_fermi_level_per_eV_per_atom": 0.58, "mean_states_per_eV_per_atom_in_ranges_from_the_fermi_level": {"−1.5 to 0 eV": 0.59, "−0.3 to 0 eV": 0.63, "0 to 0.3 eV": 0.5, "0 to 1.5 eV": 0.44}, "shares_at_the_fermi_level_percent": {"In 5p": 45, "La 5d": 38, "Ag 4d": 4, "La 4f": 4, "In 5s": 2, "the rest": 7}, "states_at_the_fermi_level_per_eV_per_atom_of_its_element": {"La 5d": 1.1, "La 4f": 0.11, "Ag 4d": 0.078, "In 5s": 0.034, "In 5p": 0.64}}, "structure": {"cell": {"a": 4.555, "c": 11.977}, "sites": [["La", "2g", 0, 0.5, 0.2543], ["Mg", "1a", 0, 0, 0], ["Ag", "1b", 0.5, 0.5, 0], ["Ag", "2g", 0, 0.5, 0.636], ["In", "1c", 0.5, 0.5, 0.5], ["In", "1d", 0, 0, 0.5], ["In", "2g", 0, 0.5, 0.8591]], "relaxed_in": "r²SCAN", "starting_structure": "a calculated one from the Alexandria database"}, "ground_state": {"method": "r²SCAN", "program": "our DFT code", "energy_above_hull_meV_per_atom": 46, "magnetic_order": "none"}, "notes_on_the_results": {"notes": ["Within 1.5 eV of the Fermi level the density of states, per eV and atom and averaged over about 0.1 eV, is highest (1.41) at the upper end of that range. Within 1.5 eV of the Fermi level it is lowest (0.28) at +1.25 eV."]}, "run_times": {"this_property": ["Our DFT code, r²SCAN single point with density of states (10 atoms, 192 k-points, 1,350-point k-mesh for the density of states): 36 s on 16 vCPUs (AMD EPYC)."]}}